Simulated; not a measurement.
{"step": "Mo(CH2CHCH2)4* → Mo(CH2CHCH2)3(CH2CHCH)* + H*", "covered_by": "NH*, 16 in the cell, or 9.1 a nm²", "face": "Mo(110)", "about": "Part of a network of reactions for the thermal atomic layer deposition of Mo on itself. The slab was cut from the crystal at rev-vdW-DF2's lattice (a = 3.149 Å), and is 6.7 Å thick, with its lowest 50% of atoms held. In rev-vdW-DF2's tests of this slab with Cl, CO and an adatom, a finer k-mesh than the energies' moved an energy of adsorption by up to 0.03 eV (1.5%), a wider cell (where the site was the same) by 0.02 eV (0.8%), and more held layers by 0.02 eV (0.9%), where the percentages are of those energies' mean size. ", "method": "Plane-wave PAW DFT in our DFT code. rev-vdW-DF2 made the structures and vibrations, from starts that learned potentials proposed, and r²SCAN+rVV10, optB88-vdW and RPBE are single points on those structures. optB88-vdW is close kin to rev-vdW-DF2, so their agreement shows little. RPBE has no dispersion, so it binds large fragments too weakly, to the slab and to each other. A star marks what is adsorbed. Energies are electronic, with no zero-point energy unless they say so. PET-MAD ran with D3 dispersion. The slab is Mo100, with its lowest 50 atoms held, in a cell of 1.75 nm² by 27.5 Å, with a dipole correction. Its k-mesh is 2×2 shifted for structures and 3×3 for energies, which are extrapolated from a Gaussian smearing of 0.2 eV. Each energy had a search for lower electronic states. rev-vdW-DF2's also tested for a magnet, and the other methods have spin only where it found one. In a bond or a structure the slab's atoms are marked (s) and the layer's (l), and z is from the slab's highest atom under the layer alone. Atoms count as bonded within 1.22 times the sum of their covalent radii plus 0.1 Å, and hollows of different stacking aren't told apart. Wavenumbers are with the slab held still, so by the reduced mass the stretch of a bond to one of its atoms is too low, by up to about half where that atom is much the lighter. The layer is held still too, so the stretch of a heavy atom's bond to one of its light atoms can be several times too low. The layer's copies are spectators, and whatever the equation names is added to them. Every structure has that same count, which stay whole on the slab but are arranged anew, and its energy is taken against the layer alone, as its own search arranged it, which needn't be the lowest way. What is added can squeeze the spectators into the rest of a small cell, which can cost more than on a wide face at this coverage. Only a metal atom that is added, bare or in a complex, may bond to spectators, and not if one of its ligands is their like. Any other bond to one counts as another species, and so as another step. Whether such a layer would form, or last at a process's temperature, isn't tested here. Each reactant and product is at its lowest found, in a cell of its own with the whole layer. But Mo(CH2CHCH2)4* was sought by landing the free molecule, so a lower form may lie behind a barrier. A path may pass through such a form, and the values still count from the given one.", "the_layer_alone_in_rev-vdW-DF2": {"copies_by_their_bonds": {"N to 3 Mo": 11, "N to 4 Mo": 5}}, "search": "The learned potential PET-MAD began 18 scans and 40 guesses with the bonds half made, tried tops in 160 further arrangements of the spectators, and refined the lowest. A further search put DFT's top on the clean face among the spectators. DFT tried only the lowest few paths, and a lower one may exist. Moves between sites, of the spectators too, are taken to be faster than the step.", "known_errors": ["Against 15 barriers of small molecules on Ru, Rh, Ir and NiAl, derived from measurements (three are those of functionals that match molecular beams, one of them RPBE), the mean absolute error was 0.41 eV (46% of the mean size) in rev-vdW-DF2, 0.50 (55%) in r²SCAN+rVV10, 0.35 (39%) in optB88-vdW and 0.16 (18%) in RPBE. On average rev-vdW-DF2 put the 7 from the gas 0.56 eV (77%) too low, the 5 splittings on the surface 0.29 eV (31%) too low and the 3 recombinations 0.28 eV (22%) too high. In rev-vdW-DF2, 29 differences between them of over 0.2 eV (0.87 on average) were 58% off, and 86% had the right sign. So rev-vdW-DF2 missed our pass mark (0.2 eV and 25%, with differences under 50% off and 85% right in sign). RPBE met it. Trends between faces are barely tested. No measured case had a halogen, a precursor or a large ligand, or was on Mo or a silicide.", "In all 26 whole reactions that were checked against tabulated enthalpies (of metal halides, carbonyls and RuO₄), all four methods put the way from the gaseous precursor to the film too far uphill, by a mean 1.6 to 1.9 eV a molecule (47% to 57% of the mean size). Their spread doesn't show this error, and how it's shared among the steps is unknown.", "That check is of clean faces. Among spectators only two values were checked, water's binding among O on Ru and CO's barrier to burning among O on Rh (with 0.44 of a layer, against the measured 0.5), and the mean absolute error was 0.18 eV (20% of the mean size) in rev-vdW-DF2, 0.33 (37%) in r²SCAN+rVV10, 0.18 (21%) in optB88-vdW and 0.27 (30%) in RPBE. These are too few for a pass.", "A lower arrangement may exist. A fragment that is no step's reactant has seldom had such a start.", "Of 161 random states and tops on covered faces, a search twice as long from another seed found one lower by over 0.1 eV for 29 (18%), by 1.12 eV at most, and only a higher one for 25. It found one for 1 of the 2 that had none.", "In 14 random cases with no spin in the narrower cells, VASP's r²SCAN+rVV10 gave the saddles' heights over their two ends within 0.008 eV of this program's on average (1.0% of their mean size), and 0.04 eV at worst."], "outcome": "The top is a saddle that was converged on DFT's forces, with a negative curvature along its mode. DFT relaxations from its two sides gave the structures before and after it. Those could stop at 0.05 eV/Å, so either may be a shelf and no true minimum.", "top_above_the_reactants_eV": {"covered": {"rev-vdW-DF2": 0.91, "r²SCAN+rVV10": 0.99, "optB88-vdW": 1.0, "RPBE": 0.99, "range": "0.09 eV, 9% of their mean size (0.09 eV without RPBE)"}, "clean": {"rev-vdW-DF2": 0.53, "r²SCAN+rVV10": 0.66, "optB88-vdW": 0.61, "RPBE": 0.92}}, "top_above_the_free_molecule_eV": {"covered": {"r²SCAN+rVV10": -0.96, "optB88-vdW": -0.2, "RPBE": 2.25, "signs": "differ, but only by RPBE's"}, "clean": {"rev-vdW-DF2": -1.88, "r²SCAN+rVV10": -2.29, "optB88-vdW": -1.55, "RPBE": 0.66}}, "rates": {"about": "By transition-state theory, at kT/h over the highest in free energy of the top and the two sides, with no tunnelling, diffusion or count of equivalent paths. Where two fragments meet, a constant is per site, and is to be multiplied by both coverages. The adsorbate's atoms vibrate harmonically on a rigid slab, with imaginary modes and those under 50 cm⁻¹ raised to that, which understates the entropy of what is loosely bound. They leave out the layer's own vibrations and the entropy of its arrangements. The products apart have no energy here, so no rise to them is counted.", "°C": [200, 300, 400], "forward": {"rev-vdW-DF2_zero_point_change_to_the_top_eV": -0.18, "rev-vdW-DF2_prefactor_over_the_top_at_300_°C_per_s": "1.2e+13", "log10_rate_constant_per_s": {"rev-vdW-DF2": [5.1, 6.6, 7.6], "r²SCAN+rVV10": [4.3, 5.9, 7.0], "optB88-vdW": [4.2, 5.8, 7.0], "RPBE": [4.3, 5.9, 7.1], "range": [0.9, 0.8, 0.6], "range_without_RPBE": [0.9, 0.8, 0.6]}}, "from_the_gas": {"about": "Of an ideal gas that is trapped at every collision, and then either leaves or takes this step, on 15 sites a nm². It assumes a free way to where the path begins, which may be a ready hole in the layer, so the real chance may be orders of magnitude lower.", "collisions_per_site_and_s_at_10_Pa": [5000.0, 4500.0, 4200.0], "log10_chance_per_collision_if_the_way_in_is_free": {"rev-vdW-DF2": [0.0, 0.0, 0.0], "r²SCAN+rVV10": [0.0, 0.0, 0.0], "optB88-vdW": [0.0, 0.0, -0.2], "RPBE": [-24.1, -20.5, -18.0], "range": [24.1, 20.5, 18.0], "range_without_RPBE": [0.0, 0.0, 0.2]}}}, "in_rev-vdW-DF2": {"apart": {"Mo(CH2CHCH2)4*": "C to 2 Mo; C to 1 Mo (×2); C to 3 Mo (×2); H to 1 Mo (×2)"}, "along_the_path": {"before": {"eV_against_the_top_on_the_structures_mesh": -0.9, "parting_C2–H4_Å": 1.12, "bonded": "C to 2 Mo; C to 1 Mo (×2); C to 3 Mo (×2); H to 1 Mo (×2)"}, "top": {"eV_against_the_top_on_the_structures_mesh": 0.0, "parting_C2–H4_Å": 1.54, "bonded": "C to 2 Mo (×2); H to 1 Mo (×3); C to 1 Mo; C to 3 Mo (×2)"}, "after": {"eV_against_the_top_on_the_structures_mesh": -0.74, "parting_C2–H4_Å": 2.48, "bonded": "C to 3 Mo (×3); H to 3 Mo; C to 1 Mo (×2); H to 1 Mo"}}, "at_the_top": {"bonds_to_the_slab_Å": {"C2–Mo(s)": [2.2, 2.31], "H4–Mo(s)": [1.81], "C5–Mo(s)": [2.28], "C7–Mo(s)": [2.29, 2.5, 2.57], "C13–Mo(s)": [2.2, 2.69], "H14–Mo(s)": [2.14], "C15–Mo(s)": [2.31, 2.53, 2.54], "H17–Mo(s)": [2.09]}, "own_bonds_Å": {"Mo1–C2": 2.63, "Mo1–C5": 2.11, "C2–C5": 1.51, "C5–C7": 1.5, "Mo1–C10": 2.25, "C10–C13": 1.54, "C13–C15": 1.52, "Mo1–C18": 2.24, "Mo1–C21": 2.25, "C18–C21": 1.42, "Mo1–C23": 2.26, "C21–C23": 1.42, "Mo1–C26": 2.26, "Mo1–C29": 2.25, "C26–C29": 1.41, "Mo1–C31": 2.28, "C29–C31": 1.42}, "bader_charge_e": -1.99, "bader_charges_e": {"Mo1": 1.44, "C2": -0.58, "C5": -0.31, "C7": -0.4, "C10": -0.26, "C13": -0.28, "C15": -0.4, "C18": -0.2, "C21": -0.1, "C23": -0.2, "C26": -0.2, "C29": -0.11, "C31": -0.2}, "work_function_eV": {"the_layer_alone": 3.08, "with_it": 3.38}, "wavenumbers_cm-1": "1195i 43 53 72 97 112 122 139 148 204 214 233 240 250 286 312 319 340 351 355 367 372 384 394 406 425 443 478 522 535 564 571 584 612 653 658 672 679 708 739 753 759 764 821 835 846 877 883 887 895 899 904 939 962 991 999 1001 1007 1018 1064 1079 1092 1113 1127 1169 1181 1194 1213 1218 1227 1320 1368 1374 1397 1401 1440 1444 1460 1467 1644 2545 2621 2658 2838 2861 2881 2902 2912 2917 2967 2984 2988 2994 3053 3062 3071 3074 3084 3087", "to_the_nearest_spectators_Å": ["H12–H(l) 2.30", "H9–N(l) 2.41", "H9–N(l) 2.46"], "structure_Å": "Mo1 0.00 0.00 3.85; C2 -0.47 -1.27 1.59; H3 -0.80 -2.21 2.07; H4 -1.09 0.10 1.23; C5 0.87 -0.82 2.12; H6 1.07 0.26 1.86; C7 2.08 -1.64 1.74; H8 3.02 -1.18 2.10; H9 2.03 -2.65 2.18; C10 -1.18 1.69 2.95; H11 -1.49 2.39 3.76; H12 -2.10 1.23 2.57; C13 -0.48 2.50 1.84; H14 -0.88 3.56 1.93; C15 1.03 2.58 1.70; H16 1.62 1.99 2.43; H17 1.39 3.63 1.88; C18 0.62 1.67 5.21; H19 -0.14 2.09 5.88; H20 1.12 2.42 4.59; C21 1.31 0.49 5.61; H22 1.11 0.00 6.56; C23 2.12 -0.13 4.62; H24 2.57 -1.10 4.82; H25 2.68 0.50 3.92; C26 -1.99 -0.37 4.85; H27 -2.46 0.45 5.39; H28 -2.60 -0.80 4.04; C29 -1.01 -1.17 5.48; H30 -0.72 -0.97 6.52; C31 -0.30 -2.10 4.68; H32 0.57 -2.61 5.11; H33 -0.84 -2.69 3.94; Mo(s) -1.80 -0.88 -0.11; Mo(s) 1.00 -0.92 -0.16; Mo(s) 1.99 -3.44 0.00; Mo(s) 3.68 -0.88 -0.11; Mo(s) -0.03 1.73 -0.17; Mo(s) -1.22 4.25 -0.07; Mo(s) 2.60 1.78 -0.12; Mo(s) 1.49 4.30 -0.11; H(l) -4.00 2.48 2.21; N(l) 3.36 -4.40 1.19; N(l) 0.62 -4.44 1.24"}}, "notes": ["In RPBE the reactant lies above the free molecule at this structure, so barriers and rates from that state mean little there."], "doubts": ["The barrier to getting through the layer from the gas has no estimate here, and may be what limits this step."], "run_times": ["a search for a fragment's layers with the learned potential PET-MAD (158 atoms): 1,638 s on 16 vCPUs (AMD EPYC).", "anneals by molecular dynamics, and relaxations with a learned potential, and not DFT (132 atoms): 91 s on one shared H100.", "relaxations with a learned potential, and not DFT (132 atoms): 2 s on one shared H100.", "rev-vdW-DF2 relaxation of a slab in our DFT code, 5 runs (132 atoms): 108 to 314 s each on 16 vCPUs (AMD EPYC, Intel Xeon).", "rev-vdW-DF2 single point on a slab in our DFT code, with a search for lower electronic states, 2 runs (132 atoms): 95 to 400 s each on 16 vCPUs (AMD EPYC).", "a search for a fragment's poses with the learned potential PET-MAD (133 atoms): 1,931 s on 16 vCPUs (AMD EPYC).", "a search for a step's saddles with the learned potential PET-MAD, 3 runs (133 to 165 atoms): 1,021 to 3,829 s each on 16 vCPUs (AMD EPYC).", "a search for a fragment's poses among spectators with the learned potential PET-MAD (165 atoms): 760 s on 16 vCPUs (AMD EPYC).", "rev-vdW-DF2 search for a saddle and its ends in our DFT code, with the learned potential PET-MAD choosing the steps, 3 runs (165 atoms): 802 to 7,420 s each on 16 vCPUs (AMD EPYC, Intel Xeon).", "a run of our DFT code that needed more memory, 2 runs (132 to 165 atoms): 251 to 400 s each on 16 vCPUs (AMD EPYC).", "rev-vdW-DF2 single point on a slab in our DFT code, with a search for lower electronic states, 2 runs (132 to 165 atoms): 356 to 460 s each on 32 vCPUs (AMD EPYC, Intel Xeon).", "r²SCAN+rVV10 single point on a slab in our DFT code, with a search for lower electronic states, 2 runs (132 to 165 atoms): 332 to 609 s each on 16 vCPUs (AMD EPYC).", "optB88-vdW single point on a slab in our DFT code, with a search for lower electronic states, 2 runs (132 to 165 atoms): 175 to 213 s each on 16 vCPUs (AMD EPYC).", "RPBE single point on a slab in our DFT code, with a search for lower electronic states, 2 runs (132 to 165 atoms): 140 to 155 s each on 16 vCPUs (AMD EPYC, Intel Xeon).", "rev-vdW-DF2 force constants of an adsorbate by finite differences in our DFT code, 6 runs (165 atoms): 1,310 to 5,271 s each on 16 vCPUs (AMD EPYC, Intel Xeon)."]}